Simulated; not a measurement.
{"formula": "CeRhIn5", "space_group": "P4/mmm", "property": "formation and cohesive energy", "units": {"formation energy": "eV per atom", "cohesive energy": "eV per atom"}, "notes": ["These energies are for 0 K, without zero-point motion, and without spin–orbit coupling unless their method names it.", "The starting structure is a calculated one from the Materials Project, with 7 atoms in the primitive cell.", "Each ground state has the lowest of a few collinear magnetic orders, which needn't be the real crystal's.", "A method without structure_from relaxed the crystal itself. Its time sums all of its runs on this crystal, with any search of magnetic orders. A method with structure_from starts from that ground state, whose runs its time leaves out, and so does one with relaxed_again_from, which then relaxes the crystal by its own method. Runs on elements and free atoms, which many crystals share, are mostly left out too. Machines differ, so like runs' times can differ severalfold. K-points are counted before symmetry."], "calculated": {"the local density approximation": [{"method": "LDA", "program": "our DFT code", "notes": ["Its PAW files were made for PBE, and in tests two programs' LDA formation energies typically differed by 0.01 eV per atom, and by 0.02 in oxides."], "values": {"formation energy": -0.467}, "magnetic_order": "ferromagnetic", "vCPU_hours": 2.9, "longest_run": "Our DFT code, LDA single point (14 atoms, 128 k-points, spin-polarised, light settings): 4.0 min on 4 vCPUs (Intel Xeon)"}], "GGAs": [{"method": "AM05", "program": "VASP 6.6.1", "values": {"formation energy": -0.452}, "magnetic_order": "ferromagnetic, undecided"}, {"method": "BLYP", "program": "our DFT code", "values": {"formation energy": -0.403}, "magnetic_order": "ferromagnetic, undecided", "vCPU_hours": 4.7, "longest_run": "Our DFT code, BLYP single point (14 atoms, 128 k-points, spin-polarised, light settings): 4.0 min on 4 vCPUs (Intel Xeon)"}, {"method": "PBE", "program": "our DFT code", "values": {"formation energy": -0.438}, "magnetic_order": "ferromagnetic", "vCPU_hours": 2.6, "longest_run": "Our DFT code, PBE relaxation (7 atoms, 256 k-points, spin-polarised, 7 steps): 4.5 min on 4 vCPUs (Intel Xeon)"}, {"method": "PBEsol", "program": "our DFT code", "values": {"formation energy": -0.455}, "magnetic_order": "ferromagnetic", "vCPU_hours": 3.8, "longest_run": "Our DFT code, PBEsol relaxation (7 atoms, 256 k-points, spin-polarised, 5 steps): 3.1 min on 4 vCPUs (Intel Xeon)"}, {"method": "revPBE", "program": "our DFT code", "values": {"formation energy": -0.429}, "magnetic_order": "ferromagnetic, undecided", "vCPU_hours": 4.7, "longest_run": "Our DFT code, revPBE single point (28 atoms, 64 k-points, spin-polarised, light settings): 5.0 min on 16 vCPUs (Intel Xeon)"}, {"method": "RPBE", "program": "our DFT code", "values": {"formation energy": -0.426}, "magnetic_order": "antiferromagnetic, undecided", "vCPU_hours": 4.1, "longest_run": "Our DFT code, RPBE single point (14 atoms, 256 k-points, spin-polarised): 9.6 min on 4 vCPUs (Intel Xeon)"}], "GGAs with dispersion forces": [{"method": "BEEF-vdW", "program": "VASP 6.6.1", "values": {"formation energy": -0.423}, "magnetic_order": "antiferromagnetic, undecided"}, {"method": "optB88-vdW", "program": "VASP 6.6.1", "values": {"formation energy": -0.429}, "magnetic_order": "ferromagnetic"}, {"method": "PBE+D3", "program": "our DFT code", "values": {"formation energy": -0.436}, "magnetic_order": "ferromagnetic", "vCPU_hours": 2.8, "longest_run": "Our DFT code, PBE+D3 single point (14 atoms, 128 k-points, spin-polarised, light settings): 4.2 min on 4 vCPUs (Intel Xeon)"}, {"method": "revPBE+D3", "program": "our DFT code", "values": {"formation energy": -0.423}, "magnetic_order": "ferromagnetic", "vCPU_hours": 10, "longest_run": "Our DFT code, revPBE+D3 single point (28 atoms, 216 k-points, spin-polarised): 11 min on 32 vCPUs (AMD EPYC)"}, {"method": "rVV10", "program": "VASP 6.6.1", "values": {"formation energy": -0.41}, "magnetic_order": "ferromagnetic, undecided"}, {"method": "vdW-DF2", "program": "VASP 6.6.1", "values": {"formation energy": -0.356}, "magnetic_order": "ferromagnetic"}], "meta-GGAs": [{"method": "LAK", "program": "VASP 6.6.1", "values": {"formation energy": -0.571}, "magnetic_order": "antiferromagnetic"}, {"method": "MS2", "program": "VASP 6.6.1", "notes": ["In our tests on magnetic metals, MS2's runs in VASP on one structure settled in states up to 0.17 eV per atom apart."], "values": {"formation energy": -0.485}, "magnetic_order": "antiferromagnetic, undecided"}, {"method": "revTPSS", "program": "VASP 6.6.1", "notes": ["In our tests this functional took one or more elements, which it isn't run on, to energies that seem too low by over 0.1 eV per atom. A compound could do the same."], "values": {"formation energy": -0.465}, "magnetic_order": "ferromagnetic, undecided"}, {"method": "r²SCAN", "program": "our DFT code", "values": {"formation energy": -0.569, "cohesive energy": 3.63}, "magnetic_order": "antiferromagnetic", "vCPU_hours": 5.2, "longest_run": "Our DFT code, r²SCAN single point (14 atoms, 128 k-points, spin-polarised, light settings): 13 min on 4 vCPUs (Intel Xeon)"}, {"method": "r²SCAN", "program": "VASP 6.6.1", "values": {"formation energy": -0.572, "cohesive energy": 3.63}, "magnetic_order": "antiferromagnetic, undecided"}, {"method": "r²SCAN+D3", "program": "our DFT code", "values": {"formation energy": -0.566}, "magnetic_order": "antiferromagnetic", "vCPU_hours": 4.1, "longest_run": "Our DFT code, r²SCAN+D3 single point (7 atoms, 256 k-points, spin-polarised, light settings): 7.8 min on 4 vCPUs (Intel Xeon)"}, {"method": "r²SCAN+D4", "program": "our DFT code", "values": {"formation energy": -0.565}, "magnetic_order": "antiferromagnetic", "vCPU_hours": 4.7, "longest_run": "Our DFT code, r²SCAN+D4 single point (14 atoms, 128 k-points, spin-polarised, light settings): 11 min on 4 vCPUs (Intel Xeon)"}, {"method": "r²SCAN+rVV10", "program": "our DFT code", "values": {"formation energy": -0.564, "cohesive energy": 3.91}, "magnetic_order": "antiferromagnetic", "vCPU_hours": 3.6, "longest_run": "Our DFT code, r²SCAN+rVV10 single point (7 atoms, 256 k-points, spin-polarised, light settings): 4.8 min on 4 vCPUs (Intel Xeon)"}, {"method": "SCAN", "program": "VASP 6.6.1", "values": {"formation energy": -0.593}, "magnetic_order": "antiferromagnetic"}], "hybrid functionals": [{"method": "B3LYP", "program": "our DFT code", "notes": ["Elemental Ce has several states of the f electrons in B3LYP, and we haven't checked that the lowest is found. So a formation energy is less sure than usual."], "values": {"formation energy": -0.577}, "magnetic_order": "ferromagnetic, undecided", "vCPU_hours": 24, "longest_run": "Our DFT code, B3LYP relaxation (14 atoms, 32 k-points, spin-polarised, 5 steps): 43 min on 16 vCPUs (Intel Xeon)", "notes_on_the_results": {"notes": ["Its formation energy is from double hcp Ce (space group P6_3/mmc, ferromagnetic in the lowest state that our search found in B3LYP; B3LYP puts this form 18 meV per atom lower than fcc Ce), fcc Rh (space group Fm-3m) and tetragonal In (space group I4/mmm)."]}}, {"method": "HSE06", "program": "our DFT code", "notes": ["Elemental Ce has several states of the f electrons in HSE06, and we haven't checked that the lowest is found. So a formation energy is less sure than usual."], "values": {"formation energy": -0.633}, "magnetic_order": "antiferromagnetic, undecided", "vCPU_hours": 12, "longest_run": "Our DFT code, r²SCAN single point (14 atoms, 128 k-points, spin-polarised, light settings): 13 min on 4 vCPUs (Intel Xeon)", "notes_on_the_results": {"notes": ["Its formation energy is from distorted fcc Ce (space group I4/mmm, ferromagnetic in the lowest state that our search found in HSE06), fcc Rh (space group Fm-3m) and tetragonal In (space group I4/mmm)."]}}, {"method": "HSE06+D3", "program": "our DFT code", "notes": ["Elemental Ce has several states of the f electrons in HSE06+D3, and we haven't checked that the lowest is found. So a formation energy is less sure than usual."], "values": {"formation energy": -0.655}, "magnetic_order": "antiferromagnetic, undecided", "vCPU_hours": 27, "longest_run": "Our DFT code, HSE06+D3 relaxation (14 atoms, 4×4×4 k-mesh, spin-polarised, 5 steps): 23 min on 32 vCPUs (Intel Xeon)", "notes_on_the_results": {"notes": ["Its formation energy is from distorted fcc Ce (space group I4/mmm, ferromagnetic in the lowest state that our search found in HSE06+D3), fcc Rh (space group Fm-3m) and fcc In (space group Fm-3m, not its usual form)."]}}, {"method": "HSEsol", "program": "our DFT code", "notes": ["Elemental Ce has several states of the f electrons in HSEsol, and we haven't checked that the lowest is found. So a formation energy is less sure than usual."], "values": {"formation energy": -0.658}, "magnetic_order": "ferromagnetic, undecided", "vCPU_hours": 13, "longest_run": "Our DFT code, r²SCAN single point (14 atoms, 128 k-points, spin-polarised, light settings): 13 min on 4 vCPUs (Intel Xeon)", "notes_on_the_results": {"notes": ["Its formation energy is from fcc Ce (space group Fm-3m, ferromagnetic in the lowest state that our search found in HSEsol), fcc Rh (space group Fm-3m) and tetragonal In (space group I4/mmm)."]}}, {"method": "PBE0", "program": "our DFT code", "notes": ["Elemental Ce has several states of the f electrons in PBE0, and we haven't checked that the lowest is found. So a formation energy is less sure than usual."], "values": {"formation energy": -0.667}, "magnetic_order": "ferromagnetic, undecided", "vCPU_hours": 17, "longest_run": "Our DFT code, PBE0 relaxation (14 atoms, 32 k-points, spin-polarised, 4 steps): 17 min on 16 vCPUs (AMD EPYC)", "notes_on_the_results": {"notes": ["Its formation energy is from double hcp Ce (space group P6_3/mmc, ferromagnetic in the lowest state that our search found in PBE0; PBE0 puts this form 16 meV per atom lower than fcc Ce), fcc Rh (space group Fm-3m) and tetragonal In (space group I4/mmm)."]}}, {"method": "r²SCAN0", "program": "our DFT code", "notes": ["Elemental Ce has several states of the f electrons in r²SCAN0, and we haven't checked that the lowest is found. So a formation energy is less sure than usual."], "values": {"formation energy": -0.749}, "magnetic_order": "ferrimagnetic, undecided", "vCPU_hours": 16, "longest_run": "Our DFT code, r²SCAN single point (14 atoms, 128 k-points, spin-polarised, light settings): 13 min on 4 vCPUs (Intel Xeon)", "notes_on_the_results": {"notes": ["Its formation energy is from distorted fcc Ce (space group I4/mmm, ferromagnetic in the lowest state that our search found in r²SCAN0), fcc Rh (space group Fm-3m) and tetragonal In (space group I4/mmm)."]}}, {"method": "r²SCANh", "program": "our DFT code", "notes": ["Elemental Ce has several states of the f electrons in r²SCANh, and we haven't checked that the lowest is found. So a formation energy is less sure than usual."], "values": {"formation energy": -0.667}, "magnetic_order": "antiferromagnetic, undecided", "vCPU_hours": 20, "longest_run": "Our DFT code, r²SCANh relaxation (14 atoms, 32 k-points, spin-polarised, 4 steps): 20 min on 16 vCPUs (Intel Xeon)", "notes_on_the_results": {"notes": ["Its formation energy is from double hcp Ce (space group P6_3/mmc, ferrimagnetic in the lowest state that our search found in r²SCANh; r²SCANh puts this form 228 meV per atom lower than fcc Ce), fcc Rh (space group Fm-3m) and tetragonal In (space group I4/mmm)."]}}]}, "without_a_value": [{"methods": ["rev-vdW-DF2 in VASP", "optB86b-vdW in VASP", "vdW-DF-cx in VASP", "vdW-DF3-opt2 in VASP"], "why": "It gave no result. The electrons settled in another state when the bands were calculated."}, {"methods": ["OFR2 in VASP"], "why": "Our set-up doesn't run it."}], "notes_on_the_results": {"notes_on_several_methods": [{"methods": ["PBE+D3", "revPBE+D3", "rVV10", "r²SCAN+D3", "r²SCAN+D4"], "note": "Its formation energy is from fcc Ce (space group Fm-3m), fcc Rh (space group Fm-3m) and fcc In (space group Fm-3m, not its usual form)."}]}}